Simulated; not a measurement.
{"formula": "PbEuF7", "space_group": "P2_1", "property": "refractive index and optical absorption", "method": {"name": "r²SCAN by independent particles, moved to HSE06's gap, without excitons, local fields, phonons or spin–orbit coupling", "program": "dft", "known_error": "We have no test on magnets, and in our tests on 54 other crystals with direct gaps over 1.2 eV, it missed the refractive index measured below the gap by 3% on average."}, "notes": ["Spin–orbit coupling, which is left out, splits a partly filled f shell, and may change the gap and this spectrum markedly.", "The onsets share the error of HSE06's gap. We have no test on trivalent europium, whose empty 4f level may set the gap, and in our tests on three chalcogenides of divalent europium, whose gaps start from 4f levels, HSE06 was 1 to 1.5 eV narrower than the measured gap.", "The remaining notes are on the crystal's structure and ground state.", "r²SCAN puts Eu's filled 4f levels too high, which narrows the gap of a compound of divalent Eu or closes it, and its volume can be 5% too small. It also binds trivalent Eu too weakly, by about 0.6 eV for each Eu atom beyond its usual error, in our test against measurement.", "Beside the open 4f shell of trivalent Ce, Eu or Yb, the gap in r²SCAN usually opens at the 4f levels, and was 4 to 8 times too narrow in our tests on five oxides.", "With spin–orbit coupling a gap in r²SCAN is usually too narrow, so it needn't be nearer the real one than the gap without.", "r²SCAN can choose the wrong magnetic order, or give one to a crystal that really has none."], "caution": "Some of these results are doubtful; see the notes after them.", "values": {"refractive_index_at_long_wavelengths": 1.47, "electronic_permittivity": 2.17, "refractive_index_at_589_nm": 1.48, "refractive_index_at_589_nm_by_polarisation": {"at 15° from a": 1.47, "along b": 1.48, "at 27° from c": 1.49}, "birefringence_at_long_wavelengths": 0.021, "birefringence_at_589_nm": 0.023, "abbe_number": 75, "onset_of_direct_absorption_at_1_per_μm_eV": 5.04, "onset_above_band_gap_eV": 0.02, "onset_of_direct_absorption_at_10_per_μm_eV": 7.46, "direct_absorption_at_589_nm_per_μm": 0, "efficiency_of_an_ideal_solar_cell_0.5_μm_thick_by_direct_absorption_percent": 0.0}, "structure": {"cell": {"a": 6.15, "b": 5.801, "c": 8.375, "beta": 102.25}, "sites": [["Pb", "2a", 0.1892, 0, 0.2717], ["Eu", "2a", 0.344, 0.9918, 0.8113], ["F", "2a", 0.0297, 0.2239, 0.7353], ["F", "2a", 0.0888, 0.7032, 0.7337], ["F", "2a", 0.1241, 0.9857, 0.0197], ["F", "2a", 0.2426, 0.9883, 0.5226], ["F", "2a", 0.3705, 0.3058, 0.2876], ["F", "2a", 0.4693, 0.7954, 0.2893], ["F", "2a", 0.4797, 0.6965, 0.9768]], "relaxed_in": "r²SCAN", "starting_structure": "a guess, made by putting other elements into another crystal's structure, and relaxing or resizing it with learned potentials"}, "ground_state": {"method": "r²SCAN", "program": "dft", "energy_above_hull_meV_per_atom": 6, "magnetic_order": "ferromagnetic", "kind_of_order_is_decided_in_this_method": false}, "notes_on_the_results": {"notes": ["Every transition is moved up by 4.17 eV, which makes the least direct gap 5.04 eV, as in HSE06. That is also its band gap, to within 0.02 eV.", "The transition across r²SCAN's least direct gap, at Γ, is forbidden or nearly so: its Kane energy 2|p|²/m is under 0.01 eV. No transition at that point up to 3.0 eV higher has a mean Kane energy of 1 eV.", "Some polarisation reaches 1 per μm at 5.04 eV, and at 5.15 eV all of them do, a spread of 0.11 eV. The first polarisation lies along b and the last at 16° from a, 90° apart.", "Up to 12 eV, the mean ε₂, smoothed by 0.1 eV, has peaks of 0.44 at 7.5 eV, 0.52 at 8.2 eV, 1.5 at 9.2 eV and 4.9 at 11.6 eV.", "The shift exceeds the gap that it corrects, so the strength of the absorption near the edge is uncertain. Where that absorption is strong, the index is uncertain too, even at long wavelengths. In a magnet one shift for all transitions is crude, and those within an ion's own shell, which colour many such crystals, are missing. With Pb, spin–orbit coupling could lower the edge by anything from almost nothing to about 1.2 eV, and no value from this spectrum is corrected for that. If p, d or f levels of Pb form a band edge, spin–orbit coupling mixes them, which can brighten a weak or forbidden transition, though not one that parity forbids, and can shrink the spread between polarisations. r²SCAN misplaces the f levels of Eu, so the transitions from or to them are unreliable.", "The remaining notes are on the crystal's structure and ground state.", "The crystal lies 6 meV per atom above another structure of this formula, one built by analogy with a form of EuSnF₇, in space group P2_1/c.", "Its Eu has a moment of about 6 μB, which marks it as trivalent, or nearly so. The real trivalent ion has no moment in its ground state, since its orbital moment, which is left out here, cancels its spin. r²SCAN also puts its one empty majority-spin 4f level at or just above the Fermi level, which closes any real gap or makes it far too narrow.", "The magnetic order is undecided, since the lowest states are too close to rank with confidence."]}, "run_times": {"this_property": ["HSE06 single point with band energies (18 atoms, 24 k-points, bands at 4 k-points, spin-polarised): 69 s on 16 vCPUs (Intel Xeon).", "r²SCAN single point with independent-particle optics (18 atoms, 144 k-points, 170 bands, k·p interpolation between the k-points, spin-polarised): 1.8 min on 16 vCPUs (Intel Xeon).", "r²SCAN single point with independent-particle optics (18 atoms, 144 k-points, 1 k-point for the optics, 49 empty bands, spin-polarised): 8.4 min on 16 vCPUs (Intel Xeon).", "Together these used 3.0 vCPU-hours."]}}